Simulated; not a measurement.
{"formula": "Na6SnI8", "space_group": "Fm-3m", "property": "relaxed structure and formation energy", "method": {"name": "r²SCAN+rVV10", "program": "our DFT code"}, "notes": ["A learned potential took the relaxation's first steps, and DFT finished it. No distortion of lower symmetry was looked for, except any that an order of spins or orbitals brings, so the crystal may be unstable against one.", "The values with spin–orbit coupling rest on a further run, with no atom moved. All the others leave it out. In our tests on six compounds, our DFT code and VASP differed by 0.01 eV per atom on average in the coupling's effect on the formation energy.", "The hull is built from a list of measured and predicted phases of these elements, in the same method. Most of those were relaxed by a learned potential and then loosely by DFT, which in a few left the potential's cell as it was.", "A label such as I1 counts that element's sites, in the structure's order.", "The formation energy is relative to bcc Na, grey Sn and solid I₂.", "Our list of phases has no other structure of this formula, so none was compared.", "The gap of a halide in r²SCAN+rVV10 is typically 25 to 35% too narrow, by our tests."], "values": {"formation_energy_eV_per_atom": -1.28, "energy_above_hull_meV_per_atom": 2, "cohesive_energy_eV_per_atom": 2.74, "band_gap_eV": 2.95, "gap_is_direct": false, "least_direct_gap_eV": 3.16, "density_g_per_cm3": 4.05, "volume_Å3_per_atom": 34.74, "magnetic_order": "none", "formation_energy_with_spin_orbit_eV_per_atom": -1.264, "band_gap_with_spin_orbit_eV": 2.85, "least_direct_gap_with_spin_orbit_eV": 3.04, "dimensions_of_bonding": 3, "is_polar": false, "nearest_neighbours_Å": {"Na–I": 3.19, "Sn–I": 3.19}, "neighbours": {"Na": "6 I at 3.19 Å [NaI₆ octahedron]", "Sn": "6 I at 3.19 Å [SnI₆ octahedron]", "I1": "6 Na at 3.19 Å", "I2": "1 Sn at 3.19 Å and 4 Na at 3.19 Å"}, "lowest_mixture_of_other_formulas": [{"formula": "NaI", "space_group": "Fm-3m", "share_of_atoms": 0.8, "formation_energy_eV_per_atom": -1.472, "structure_is_from": "the Materials Project"}, {"formula": "SnI2", "space_group": "P3m1", "share_of_atoms": 0.2, "formation_energy_eV_per_atom": -0.523, "structure_is_by_analogy": true}], "energy_above_that_mixture_meV_per_atom": 2}, "structure": {"cell": {"a": 12.773}, "sites": [["Na", "24d", 0, 0.25, 0.25], ["Sn", "4a", 0, 0, 0], ["I", "8c", 0.25, 0.25, 0.25], ["I", "24e", 0.2499, 0, 0]], "relaxed_in": "r²SCAN+rVV10", "before_relaxation": {"source": "a calculated one from the Alexandria database", "space_group": "Fm-3m", "cell": {"a": 13.07}, "sites": [["Na", "24d", 0, 0.25, 0.25], ["Sn", "4a", 0, 0, 0], ["I", "8c", 0.25, 0.25, 0.25], ["I", "24e", 0.2462, 0, 0]]}}, "notes_on_the_results": {"notes": ["Through its 6 I, Na shares edges with 8 Na and 2 Sn, and corners with 6 Na (Na–I–Na 180°). Through its 6 I, Sn shares edges with 12 Na.", "The relaxed crystal is itself among the listed phases, one from Alexandria.", "No moments survive from a start with parallel spins.", "The band gap is indirect, from W to L. The least direct gap lies at L."], "on_the_method": {"known_error": "On compounds with a large volume per atom in our tests, it missed measured formation enthalpies by 0.06 eV per atom and volumes by 1.7% on average. Its competing phases and elements may have used any of our builds. Put on one zero, their energies agreed within 0.13 meV per atom in nine of ten, but about one magnetic run in fifty ended in another state."}}, "run_times": {"relaxation_and_ground_state": ["The learned potential PET-MAD, first guess at the structure, which DFT may not use (15 atoms): 12 s on 4 vCPUs (AMD EPYC).", "Our DFT code, r²SCAN+rVV10 single point, 3 runs (15 atoms): from 11 s (16 k-points) to 16 s (4×4×4 k-mesh) on 4 vCPUs (Intel Xeon), summing to 43 s.", "Our DFT code, r²SCAN+rVV10 relaxation (15 atoms, 16 k-points, 5 steps): 20 s on 4 vCPUs (Intel Xeon).", "Our DFT code, r²SCAN+rVV10 single point with band energies, 2 runs (15 atoms, 16 k-points): 9 s (bands at 22 k-points) and 12 s (bands at 21 k-points) on 16 vCPUs (Intel Xeon).", "Our DFT code, r²SCAN+rVV10 single point with band energies (15 atoms, 16 k-points, bands at 15 k-points): 25 s on 4 vCPUs (Intel Xeon).", "Our DFT code, r²SCAN+rVV10+SOC single point with band energies (15 atoms, 16 k-points, bands at 10 k-points): 19 s on 16 vCPUs (Intel Xeon).", "Together these used 17 vCPU-minutes."]}}